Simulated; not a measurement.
{"formula": "MgMn6Nb4O18", "space_group": "P3", "property": "magnetic ordering temperature, exchange couplings and magnons", "method": {"name": "r²SCAN linear response, with a classical Monte Carlo", "program": "The DFT code and UppASD 6.0.2"}, "notes": ["These values belong to the calculated collinear order, which may well not be the real one, and another order would have others.", "The spins are turned slightly, with all the electrons free to relax, and the energy is mapped on E = −Σ J e·e over pairs of unit vectors, so a positive J favours parallel spins.", "The response leaves out the U with which the crystal was relaxed.", "The Curie–Weiss temperature is much rougher than an ordering temperature, and can have the wrong sign where couplings compete.", "A coupling's neighbours are the number of such pairs that an atom of its first site has, on average.", "An element's sites are numbered as they come in the structure.", "The remaining notes are on the crystal's structure and ground state.", "In our tests on oxides of divalent Mn or Ni, the gap in r²SCAN with a U was mostly too narrow, by up to 1.8 eV.", "r²SCAN+U can choose the wrong magnetic order, or give one to a crystal that really has none."], "caution": "Some of these results are doubtful; see the notes after them.", "values": {"curie_temperature_K": null, "mean_field_temperature_K": null, "curie_weiss_temperature_K": -231, "model_keeps_the_order": true, "magnon_bandwidth_meV": null, "mean_spins_with_what_they_induce_μB": {"Mn1": 4.93, "Mn2": 4.89, "Mn3": 4.95, "Mn4": 3.05, "Mn5": 4.94, "Mn6": 4.98}, "chief_couplings": [{"pair": "Mn4–Mn5", "distance_Å": 2.84, "neighbours": 1, "spins": "opposed", "J_meV": -2.7}, {"pair": "Mn2–Mn5", "distance_Å": 3.02, "neighbours": 3, "spins": "opposed", "J_meV": -18.9}, {"pair": "Mn1–Mn3", "distance_Å": 3.03, "neighbours": 3, "spins": "opposed", "J_meV": -20.1}, {"pair": "Mn5–Mn6", "distance_Å": 3.05, "neighbours": 1, "spins": "parallel", "J_meV": -11.4}, {"pair": "Mn3–Mn6", "distance_Å": 4.0, "neighbours": 1, "spins": "parallel", "J_meV": 0.47}, {"pair": "Mn2–Mn4", "distance_Å": 4.05, "neighbours": 3, "spins": "parallel", "J_meV": 0.9}, {"pair": "Mn2–Mn6", "distance_Å": 4.39, "neighbours": 3, "spins": "opposed", "J_meV": -4.5}, {"pair": "Mn1–Mn6", "distance_Å": 5.23, "neighbours": 3, "spins": "opposed", "J_meV": -2.1}, {"pair": "Mn1–Mn4", "distance_Å": 5.27, "neighbours": 3, "spins": "parallel", "J_meV": 0.6}, {"pair": "Mn4–Mn4", "distance_Å": 5.22, "neighbours": 6, "spins": "parallel", "J_meV": 1.5}]}, "structure": {"cell": {"a": 5.217, "c": 14.501}, "sites": [["Mg", "1a", 0, 0, 0.0111], ["Mn", "1a", 0, 0, 0.2149], ["Mn", "1a", 0, 0, 0.6998], ["Mn", "1b", "1/3", "2/3", 0.1955], ["Mn", "1b", "1/3", "2/3", 0.5133], ["Mn", "1b", "1/3", "2/3", 0.7094], ["Mn", "1b", "1/3", "2/3", 0.9198], ["Nb", "1c", "2/3", "1/3", 0.0577], ["Nb", "1c", "2/3", "1/3", 0.3393], ["Nb", "1c", "2/3", "1/3", 0.5519], ["Nb", "1c", "2/3", "1/3", 0.8446], ["O", "3d", -0.0127, 0.3093, 0.1083], ["O", "3d", 0.0237, 0.6583, 0.6069], ["O", "3d", 0.3458, 0.0109, 0.7835], ["O", "3d", 0.3596, 0.3429, 0.2792], ["O", "3d", 0.3727, 0.3115, 0.9497], ["O", "3d", 0.4223, 0.0165, 0.4555]], "relaxed_in": "r²SCAN+U (U = 1.7 eV on Mn)", "starting_structure": "a calculated one from the Materials Project"}, "ground_state": {"method": "r²SCAN+U", "program": "dft", "energy_above_hull_meV_per_atom": 86, "magnetic_order": "ferrimagnetic", "kind_of_order_is_decided_in_this_method": false}, "notes_on_the_results": {"notes": ["In this calculation it is an insulator, with a gap of 0.39 eV. That is judged on a k-mesh, between whose points so narrow a gap may close.", "All of one atom's couplings add up to: Mn1 +62.1, Mn2 +71.0, Mn3 +56.0, Mn4 +15.6, Mn5 +46.6, Mn6 +5.78 meV. In such a sum each counts as positive where it favours this order. The model fades them out between 7 and 14 Å, and each sum is of the faded ones, though the chief couplings are given whole. In the model, parallel spins lie 48 meV per spin above this order, with the structure held.", "This order isn't quite stable in the model, but cooling it in UppASD finds nothing that is lower by a thousandth of its energy. But the DFT code, with all the couplings that its k-mesh gives and none faded out, warned that the order is unstable. So it is doubtful that the order holds, though the model keeps it.", "In a classical Monte Carlo (UppASD) it orders at 93 K, against 215 K in mean field. Near its ordering temperature its more weakly coupled spins have lost most of their order, which loosens the ties among the rest. So that temperature is from a second Monte Carlo, on a larger sample that is shaped for the stiffness left there. It is only an estimate, and may be the temperature at which the order spreads across one of that sample's layers. In one direction its order has next to no stiffness, since its layers or chains are hardly coupled or since couplings cancel, and a lone layer or chain of such spins never quite orders. So the Monte Carlo's figure is only an estimate: the temperature at which the order spreads across the finite sample that was simulated, or across one of its layers. Whether and where the real crystal orders would depend on its anisotropy and on quantum fluctuations, which are left out. In a ferrimagnet the Curie–Weiss temperature describes only the susceptibility far above the transition, and says little about the transition itself. But the spins that order there have next to no net moment, which lies on others that would order lower, so that is no Curie temperature.", "Since this order isn't stable in the model, it has no magnons.", "The response is on a k-mesh of 96 points, with a smearing of 0.05 eV.", "With the same couplings, quantum spins that all had one S would have mean-field and Curie–Weiss temperatures (S + 1)/S times as large as these classical ones. But the model's moments differ in size, and if the real spins do too, no such factor holds.", "For Cr, Mn, Fe and Ni, r²SCAN's couplings are usually too strong (judging by Alaei et al., arXiv:2504.15764). Classical spins order too low, which partly hides that in the temperature.", "The remaining notes are on the crystal's structure and ground state.", "The crystal's relaxation moved far from the starting structure.", "The magnetic order is undecided, since the lowest states are too close to rank with confidence."]}, "run_times": {"this_property": ["r²SCAN single point (29 atoms, 50 k-points, spin-polarised, light settings): 15 s on 16 vCPUs (Intel Xeon).", "r²SCAN single point with exchange couplings (29 atoms, 96 k-points, spin-polarised): 5.9 min on 16 vCPUs (Intel Xeon).", "UppASD, classical Heisenberg Monte Carlo temperature scan with the model's ground state (6 spins and 596 couplings per cell, supercells of some thousands of spins): 8.0 min on 2 vCPUs (AMD EPYC).", "UppASD, classical Heisenberg Monte Carlo temperature scan on a larger sample (a supercell of some tens of thousands of spins): 11 min on 4 vCPUs (AMD EPYC).", "Together these used 2.6 vCPU-hours."]}}